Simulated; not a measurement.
{"material": "amorphous SiO₂/largely crystalline HfO₂ with an oxide layer of 75% Th and 25% B", "family": "dipole layers between amorphous silica and largely crystalline hafnia", "design": {"dopant": "B", "codopant": "Th", "share": 75}, "added_cations_1e14_per_cm2": {"B": 1.81, "Th": 5.44}, "method": "Learned potentials made this structure. NEP89 quenched the two films, and PET-MAD relaxed them, and then, with every mass set to 25 u, melted the middle of the stack at 5000 K, held it at 3200 K for 4.5 ps, cooled it to 1400 K in 9 ps and then to 100 K, and relaxed it. r²SCAN at 500 eV (PAW, Γ point, dipole correction) then relaxed it for up to 12 steps, towards 0.12 eV/Å. Atoms tagged 0 stayed where the potentials put them, and those tagged 2 moved as one body. The undoped stacks' and crystalline oxides' values were calculated beforehand in the DFT code, with the same PAW files. A threshold shift is the vacuum step of a blank, which is the same stack with a layer of HfO₂, less this stack's.", "check_against_measurements": "This method missed its check: for six elements, differences between mean shifts were 0.32 V off, where 0.25 was allowed and predicting no change gives 0.44. That supports a large change's direction, and not its size. The other quantities are unchecked. No measured shift was compared for B. No measured shift was compared for Th.", "limits": "There is no silicon channel, gate metal or fixed charge, and the layer was put at the interface by hand. The potentials have no explicit long-range electrostatics. PET-MAD's energies favour large dipoles more than r²SCAN's do, so it probably exaggerates differences between layers. The slab's free faces can set its gap. The melt's height is fixed by an assumed volume for each oxide, which the added thickness mostly repeats.", "note": "This is one small glass. Its step scatters from glass to glass by 0.6 to 1.2 V, depending on the layer, so only the mean of many is a prediction. A state's shares are as the DFT code divides it among the atoms, and another division would give other shares.", "zero_of_the_shifts": "The blank only adds HfO₂ to HfO₂, which should shift nothing, yet its vacuum step lies 0.26 ± 0.05 V from that of the stack with no layer, for an unknown cause. So the zero of these shifts is unsure by about that much, and those from the blank were mostly more negative than the measured ones.", "threshold_shift_of_all_cells_V": {"mean": -0.376, "standard_error": 0.064, "cells": 128, "mean_from_the_stack_with_no_layer": -0.111}, "r2SCAN": {"vacuum_step_hafnia_less_silica_eV": -1.015, "slab_gap_eV": 4.017, "highest_filled_state_shares": {"O": 0.93, "Si": 0.01, "Hf": 0.04, "Th": 0.03, "B": 0.0}, "lowest_empty_state_shares": {"O": 0.42, "Si": 0.0, "Hf": 0.48, "Th": 0.1, "B": 0.0}, "threshold_shift_V": -0.28, "largest_force_left_eV_per_angstrom": 0.084, "dopants": {"B": {"effective_coordination_number": 2.98, "oxygen_bond_angstrom": 1.376, "share_of_its_oxygens_on_Si": 0.0, "share_of_its_oxygens_on_Hf": 0.83}, "Th": {"effective_coordination_number": 5.63, "oxygen_bond_angstrom": 2.363, "share_of_its_oxygens_on_Si": 0.18, "share_of_its_oxygens_on_Hf": 0.73}}, "Si_O_Si_bridges": 44, "oxygens_on_one_Si": 8, "O_O_bonds": 0}, "structure_from_the_learned_potentials": {"cell_angstrom": [10.5, 10.5, 29.0], "elements": "O O Si O O O O Si O O O Si O O O Si O Si Si O O O O O O O Si O Si Si O O O Si O O Si O Si O Si O O O O Si O O Si O Si O O O O Si O O Si O O Si Si O O Si Si O Si Si O O O O Hf O O O O O O O O O Hf Hf O Hf Hf O O Hf O Hf O O O Hf O Hf Hf O O O O O O Hf Hf O O O Hf Hf O O Hf O Hf O O Hf O O O Hf O O O O Hf Hf O Hf O O O Hf O O O O Hf Hf O Th O Th O O Th O B Th O O O Th Th B O O O O O O O", "tags": "10001001100001100100101100100110101011111001100111110011100001001111001122121112221222121112211211212121222122111212121122221221111222112111212111111111111111111111111", "positions_angstrom": [[6.366, 9.199, 9.77], [10.329, 9.98, 5.343], [3.38, 1.358, 6.046], [6.757, 5.049, 8.24], [0.399, 5.663, 11.61], [6.169, 8.656, 5.543], [4.841, 9.188, 7.725], [1.522, 5.692, 10.464], [5.49, 6.69, 15.318], [3.032, 5.545, 5.118], [8.821, 7.913, 5.419], [7.364, 7.682, 6.086], [7.902, 3.769, 6.271], [7.968, 7.309, 10.414], [2.802, 2.205, 10.04], [0.332, 0.782, 6.162], [10.494, 8.426, 7.452], [4.067, 2.107, 9.047], [10.331, 9.633, 8.541], [9.469, 2.91, 8.267], [9.095, 4.057, 10.706], [4.723, 3.605, 8.867], [6.5, 7.259, 12.768], [5.08, 0.888, 9.489], [10.488, 4.592, 6.563], [1.016, 7.548, 5.152], [8.764, 2.768, 9.748], [3.54, 8.05, 5.78], [9.413, 3.357, 6.707], [7.944, 7.348, 12.072], [1.287, 2.271, 14.841], [0.295, 0.471, 7.765], [8.957, 1.441, 10.605], [10.304, 8.426, 5.821], [2.068, 7.208, 10.392], [1.853, 0.997, 5.726], [2.158, 8.828, 10.543], [9.957, 3.708, 13.279], [2.729, 3.123, 11.375], [6.586, 2.867, 12.637], [0.43, 2.304, 13.46], [9.912, 2.078, 5.839], [6.963, 6.157, 5.783], [7.144, 2.824, 9.5], [0.943, 5.0, 9.1], [3.625, 4.202, 5.884], [1.872, 6.428, 7.284], [5.976, 4.774, 10.84], [7.665, 8.378, 9.204], [3.587, 9.217, 9.905], [6.167, 4.1, 9.389], [0.889, 9.425, 9.742], [3.558, 1.579, 7.653], [3.666, 2.724, 5.195], [4.191, 3.046, 12.038], [4.938, 9.775, 9.224], [10.072, 0.936, 13.41], [4.324, 0.111, 5.579], [2.386, 6.914, 5.8], [5.187, 4.408, 6.252], [7.48, 7.823, 7.686], [9.646, 4.755, 12.043], [4.714, 9.126, 6.124], [2.556, 3.998, 7.108], [8.564, 8.784, 12.548], [5.491, 4.004, 12.192], [5.284, 6.744, 13.715], [2.664, 4.694, 10.99], [6.7, 4.818, 6.629], [1.29, 4.928, 7.52], [5.098, 5.157, 13.269], [8.833, 9.513, 9.144], [6.378, 5.729, 23.818], [1.128, 8.483, 22.057], [3.739, 9.791, 13.262], [1.119, 5.755, 21.866], [9.569, 3.572, 17.005], [4.076, 1.181, 14.127], [9.978, 4.695, 20.074], [4.632, 8.484, 22.045], [4.63, 0.509, 21.86], [6.378, 0.478, 23.813], [2.616, 9.921, 15.1], [2.875, 5.73, 23.811], [9.88, 9.602, 22.355], [8.126, 1.766, 23.45], [3.071, 4.032, 20.166], [8.127, 7.014, 23.447], [0.098, 10.463, 18.446], [2.977, 9.798, 20.182], [3.236, 7.1, 19.885], [4.628, 1.767, 23.444], [4.626, 3.233, 22.055], [4.564, 8.646, 19.611], [2.413, 6.998, 16.002], [9.878, 8.167, 23.882], [7.486, 0.505, 14.194], [8.094, 8.86, 19.587], [6.376, 8.17, 23.869], [4.477, 5.449, 19.676], [4.627, 7.019, 23.439], [5.955, 7.024, 19.244], [6.375, 2.92, 23.879], [5.067, 0.933, 19.072], [1.124, 3.23, 22.054], [9.875, 5.725, 23.818], [8.134, 8.479, 22.057], [6.344, 7.199, 17.024], [9.873, 4.349, 22.347], [9.874, 2.918, 23.875], [7.585, 5.664, 17.516], [10.164, 10.378, 16.515], [0.416, 3.652, 18.536], [2.874, 4.351, 22.347], [10.05, 9.262, 20.166], [2.881, 8.169, 23.868], [2.602, 8.928, 16.8], [9.881, 0.477, 23.826], [2.822, 4.808, 16.607], [0.203, 7.52, 15.055], [2.875, 2.919, 23.874], [2.881, 9.602, 22.343], [8.133, 0.504, 21.869], [4.629, 5.754, 21.862], [2.228, 3.113, 17.58], [1.126, 1.766, 23.446], [2.882, 0.478, 23.811], [7.998, 7.582, 15.7], [1.084, 8.607, 18.115], [6.229, 4.528, 20.22], [7.964, 5.217, 19.487], [6.378, 4.351, 22.349], [8.124, 3.226, 22.055], [1.124, 7.016, 23.446], [2.414, 0.413, 17.564], [0.674, 1.75, 19.217], [8.125, 5.754, 21.865], [6.562, 0.554, 17.862], [4.12, 7.836, 13.483], [4.372, 8.567, 17.607], [1.123, 0.507, 21.865], [4.35, 5.421, 17.689], [6.384, 9.602, 22.344], [2.9, 1.549, 15.727], [3.897, 3.412, 15.612], [0.821, 7.022, 19.78], [8.569, 0.154, 18.712], [3.106, 1.575, 19.619], [7.622, 2.064, 16.872], [0.969, 5.297, 15.445], [8.96, 5.556, 15.442], [7.423, 4.204, 15.049], [8.402, 2.964, 17.548], [7.35, 0.53, 11.957], [8.166, 3.266, 18.836], [8.671, 5.945, 12.684], [1.504, 2.556, 12.24], [6.086, 2.424, 14.941], [9.347, 9.595, 14.702], [1.188, 6.663, 15.432], [6.327, 9.471, 20.282], [2.217, 9.456, 12.025], [1.3, 5.461, 18.19], [8.958, 7.058, 19.331], [6.983, 9.036, 17.733], [5.263, 0.936, 16.445], [5.388, 10.244, 12.221]]}, "structure_after_r2SCAN": {"cell_angstrom": [10.5, 10.5, 29.0], "elements": "O O Si O O O O Si O O O Si O O O Si O Si Si O O O O O O O Si O Si Si O O O Si O O Si O Si O Si O O O O Si O O Si O Si O O O O Si O O Si O O Si Si O O Si Si O Si Si O O O O Hf O O O O O O O O O Hf Hf O Hf Hf O O Hf O Hf O O O Hf O Hf Hf O O O O O O Hf Hf O O O Hf Hf O O Hf O Hf O O Hf O O O Hf O O O O Hf Hf O Hf O O O Hf O O O O Hf Hf O Th O Th O O Th O B Th O O O Th Th B O O O O O O O", "tags": "10001001100001100100101100100110101011111001100111110011100001001111001122121112221222121112211211212121222122111212121122221221111222112111212111111111111111111111111", "positions_angstrom": [[6.373, 9.195, 9.769], [10.329, 9.98, 5.343], [3.38, 1.358, 6.046], [6.757, 5.049, 8.24], [0.404, 5.65, 11.585], [6.169, 8.656, 5.543], [4.841, 9.188, 7.725], [1.536, 5.704, 10.443], [5.608, 6.745, 15.249], [3.032, 5.545, 5.118], [8.821, 7.913, 5.419], [7.364, 7.682, 6.086], [7.902, 3.769, 6.271], [7.984, 7.284, 10.359], [2.807, 2.198, 10.019], [0.332, 0.782, 6.162], [10.494, 8.426, 7.452], [4.076, 2.105, 9.042], [10.331, 9.633, 8.541], [9.469, 2.91, 8.267], [9.056, 4.08, 10.639], [4.723, 3.605, 8.867], [6.481, 7.232, 12.651], [5.09, 0.885, 9.475], [10.488, 4.592, 6.563], [1.016, 7.548, 5.152], [8.751, 2.758, 9.72], [3.54, 8.05, 5.78], [9.413, 3.357, 6.707], [7.935, 7.333, 12.009], [1.236, 2.246, 14.694], [0.295, 0.471, 7.765], [8.994, 1.438, 10.553], [10.304, 8.426, 5.821], [2.062, 7.212, 10.377], [1.853, 0.997, 5.726], [2.161, 8.834, 10.534], [9.908, 3.705, 13.199], [2.715, 3.135, 11.336], [6.551, 2.816, 12.629], [0.363, 2.279, 13.33], [9.912, 2.078, 5.839], [6.963, 6.157, 5.783], [7.133, 2.799, 9.468], [0.932, 5.005, 9.091], [3.625, 4.202, 5.884], [1.872, 6.428, 7.284], [5.985, 4.743, 10.847], [7.668, 8.384, 9.19], [3.6, 9.217, 9.892], [6.171, 4.09, 9.387], [0.886, 9.428, 9.738], [3.558, 1.579, 7.653], [3.666, 2.724, 5.195], [4.154, 3.047, 12.045], [4.935, 9.77, 9.231], [9.993, 0.932, 13.254], [4.324, 0.111, 5.579], [2.386, 6.914, 5.8], [5.187, 4.408, 6.252], [7.48, 7.823, 7.686], [9.633, 4.758, 11.963], [4.714, 9.126, 6.124], [2.556, 3.998, 7.108], [8.57, 8.751, 12.49], [5.476, 3.978, 12.201], [5.304, 6.744, 13.664], [2.688, 4.705, 10.941], [6.7, 4.818, 6.629], [1.29, 4.928, 7.52], [5.085, 5.152, 13.259], [8.827, 9.522, 9.129], [6.562, 5.755, 23.662], [1.311, 8.509, 21.902], [3.774, 9.788, 13.223], [1.303, 5.781, 21.71], [9.702, 3.453, 16.664], [4.082, 1.161, 14.137], [10.145, 4.804, 20.0], [4.815, 8.511, 21.89], [4.814, 0.536, 21.705], [6.562, 0.505, 23.658], [2.639, 9.894, 15.054], [3.059, 5.756, 23.656], [10.064, 9.629, 22.199], [8.31, 1.792, 23.295], [3.218, 4.005, 20.026], [8.31, 7.041, 23.292], [0.266, 10.476, 18.326], [3.237, 9.779, 20.023], [3.386, 6.968, 19.753], [4.811, 1.794, 23.288], [4.81, 3.259, 21.899], [4.715, 8.48, 19.538], [2.469, 7.022, 15.925], [10.061, 8.194, 23.727], [7.525, 0.454, 14.166], [8.264, 8.929, 19.471], [6.559, 8.196, 23.714], [4.662, 5.332, 19.501], [4.811, 7.046, 23.283], [6.165, 6.953, 19.149], [6.559, 2.946, 23.723], [5.233, 1.524, 18.925], [1.307, 3.257, 21.899], [10.058, 5.752, 23.662], [8.317, 8.506, 21.902], [6.571, 7.261, 16.891], [10.056, 4.376, 22.192], [10.058, 2.944, 23.72], [7.777, 5.67, 17.38], [10.286, 10.403, 16.426], [0.379, 3.622, 18.41], [3.058, 4.377, 22.192], [10.233, 9.285, 20.042], [3.065, 8.195, 23.713], [2.784, 8.903, 16.732], [10.065, 0.503, 23.671], [2.826, 4.765, 16.488], [0.283, 7.505, 14.902], [3.059, 2.945, 23.719], [3.064, 9.628, 22.188], [8.317, 0.53, 21.714], [4.812, 5.781, 21.706], [2.144, 3.072, 17.371], [1.31, 1.792, 23.291], [3.066, 0.504, 23.656], [8.131, 7.594, 15.536], [1.256, 8.601, 18.012], [6.447, 4.476, 20.06], [8.136, 5.309, 19.359], [6.561, 4.377, 22.193], [8.308, 3.252, 21.899], [1.308, 7.043, 23.291], [2.511, 0.407, 17.496], [0.765, 1.771, 19.13], [8.309, 5.78, 21.71], [6.678, 0.606, 17.932], [4.133, 7.829, 13.447], [4.57, 8.527, 17.54], [1.307, 0.534, 21.71], [4.385, 5.33, 17.569], [6.568, 9.628, 22.188], [2.786, 1.546, 15.649], [3.94, 3.296, 15.605], [0.962, 6.993, 19.62], [8.731, 0.223, 18.637], [3.211, 1.608, 19.525], [7.614, 2.152, 16.916], [1.117, 5.294, 15.216], [9.037, 5.435, 15.253], [7.462, 4.143, 14.965], [8.583, 2.988, 17.355], [7.422, 0.507, 11.948], [8.66, 3.385, 18.669], [8.662, 5.938, 12.612], [1.436, 2.588, 12.127], [6.09, 2.291, 14.938], [9.366, 9.511, 14.677], [1.282, 6.669, 15.28], [6.428, 9.598, 20.056], [2.228, 9.461, 12.015], [1.303, 5.415, 18.013], [9.112, 7.124, 19.199], [7.24, 9.028, 17.648], [5.547, 0.639, 16.382], [5.407, 10.249, 12.201]]}, "run_times": ["melt and quench of 2 cells with the learned potential PET-MAD, 64 runs (167 atoms): 2,367 to 5,486 s each on 4 vCPUs (AMD EPYC, Intel Xeon).", "r²SCAN relaxation, 128 runs (167 atoms): 151 to 1,305 s each on 16 vCPUs (AMD EPYC, Intel Xeon).", "HSE06 single point, 4 runs (167 atoms): 779 to 1,494 s each on 16 vCPUs (AMD EPYC, Intel Xeon)."]}